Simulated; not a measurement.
{"property": "hyperfine couplings of a paramagnetic defect, as ESR and ENDOR would see them", "host": "hexagonal La₂O₃", "formula": "La2O3", "defect": "vanadium (V, which isn't a vacancy) on a site of La", "symbol": "V_La", "charge": 0, "spin_S": "1", "method": "Every coupling is calculated by DFT, and not measured, in the plane-wave PAW program VASP 6.6.1 (a patched build), with the tensors as in Szász, Hornos, Marsman and Gali (Phys. Rev. B 88, 075202). Each is under its method's name: the screened hybrid HSE06; DD-PBE0, an unscreened hybrid with a share of 1/ε∞ = 0.225 of exact exchange (with ε∞ from r²SCAN in our DFT code); the meta-GGA r²SCAN; or the GGA PBEsol. With less exact exchange a trapped carrier tends to spread further. The cell has 120 sites, on r²SCAN's lattice from our DFT code, with the Γ point alone, a cutoff of 400 eV and the PAW files La_GW, O and V_pv. The starting structure and the spin came from an earlier search over sites, shapes and spins, in r²SCAN and HSE06 in our DFT code. HSE06 relaxed it at that spin, aiming at forces under 0.05 eV/Å. Each method was then made self-consistent at that one structure and spin, from HSE06's orbitals. The contact term includes VASP's perturbative term for the core's polarisation at O and V, which VASP finds with a GGA's potential in every method. It leaves out the frozen core's polarisation at La. No quadrupole coupling is given for La, as the field gradient there depends too much on the PAW file or on spin–orbit coupling. No zero-field splitting is given, since this method can't give one for spins on heavier atoms or on separate anions. The calculation is scalar-relativistic, with no spin–orbit coupling, and so has no g shift and no orbital term. It has no vibrations either. Nuclear spins, moments and abundances are from EasySpin's table, after Stone (IAEA INDC(NDS)-0658 and 0650). For V the quadrupole moment is from Stone's later table (INDC(NDS)-0833).", "lab_check": "For transition-metal guests' own nuclei, the method missed its check against 28 measured couplings: HSE06's median error in a coupling's size was 39%, with 8 within 30%. DD-PBE0's was 39%, r²SCAN's 51% and PBEsol's 48%. Even the 16 d³ and d⁵ ions of V to Fe, which have little orbital moment, were all too small in size in HSE06, by 30 to 57%. The 5 d⁷ and d⁸ ions of Co, Ni and Cu, whose orbital term is left out, were all too large, by 15 to 216%. For nuclei other than transition-metal guests' own, the method passed its check against 73 measured couplings of 45 centres: HSE06's median error in a coupling's size was 7%, with 65 within 30%. DD-PBE0's was 7%, r²SCAN's 10% and PBEsol's 19%. HSE06's median error in 16 measured quadrupole couplings' sizes was 8%, and 58 of 71 centres had the point group of their source's model. Signs weren't checked, and many of the measured values were read from abstracts or from others' tables. Another 8 measured centres have no finished calculation.", "known_error": "In tests in HSE06 on a few centres, the largest coupling of the atom with the most spin changed by up to 7% in a cell twice as large (5 centres, in SiC, AlN, Si₃N₄ and HfO₂), by up to 3% with a higher cutoff and finer grids (9 centres), and by under 1% when relaxed further (10). In the first two of those tests, weaker couplings changed by up to 11% and 6%. All of those were at the Γ point. For five more centres in smaller cells of InGaZnO₄, In₂O₃ and ZnO, three of them at a mean-value point, the higher cutoff and finer grids changed none by over 4%. In narrower gaps the spin reaches further, and the errors are larger: for Se⁺ in Si, in PBEsol, 512 sites on a mesh changed the nearest Si's coupling by about 20%, and a weaker one by over a factor of two. Each PAW file was tested on a few small radicals or free ions, against all-electron X2C in PySCF in the same functional, with the coupling's operator by our own code. Each isotope below has VASP's error in a for the worst test with s-like spin, and for the worst with pure p or d spin, whose a comes from polarisation alone, where there was such a test. Those errors are percentages of the all-electron HSE06 value, and a positive one lies on the side away from zero. With p or d spin, much of r²SCAN's and PBEsol's difference from HSE06 in a is this error in the core's treatment, so b and the atoms' spins compare the functionals more fairly. The field gradients weren't tested in that way. Quadrupole couplings of B, Zn, Ga, Ge and In may be somewhat off. Searching 47 defects again, with three times the random moves, found a state that was over 0.1 eV lower at 5 of their 154 stable charges (3%), all in oxides.", "definitions": "Couplings are for H = S·A·I, with the state's whole spin S, and include the sign of the isotope's magnetic moment. The isotropic part a is the contact term. The axial part b is half of the dipolar principal value of largest size, so an axial tensor has a + 2b along its axis and a − b across it. At g = 2, 28.0 MHz splits a line by 1 mT. Vzz is the electric field gradient's principal value of largest size, and η is |Vxx − Vyy|/|Vzz|. In the methods other than HSE06, b and Vzz are from the principal values whose axes lie nearest to HSE06's. An atom's spin is the net spin, in electrons, of all the space that is nearer to it than to any other atom, so a vacancy's is shared among its neighbours. The parts by angular momentum are those within its PAW sphere, which misses much of a diffuse orbital and can take in some of a neighbour's. Places are in Å from the defect's middle. They and the axes are in the Cartesian frame of the primitive cell below. A small v is a vacancy.", "notes": ["Spin lies in the d shell of V. Except in high-spin d⁵ and octahedral d³, the missing orbital term can change its couplings by up to a factor of three, or even their sign."], "structure_in_HSE06": {"in_words": "One V lies 0.70 Å from a 7-fold site of La, with 4 O at 1.91 to 1.97 Å.", "atoms_as_element_x_y_z_spin": ["V 0.00 0.00 0.00 1.86", "O 0.00 -1.91 0.04 0.02", "O 1.65 0.95 0.05 0.02", "O -1.65 0.95 0.05 0.02", "O 0.00 0.00 -1.97 0.05", "La 1.99 1.14 -2.49 0.00", "La -1.99 1.14 -2.49 0.00", "La 0.00 -2.29 -2.50 0.00", "O 0.00 2.60 2.28 0.00", "O 2.24 -1.29 2.29 0.00", "O -2.24 -1.29 2.29 0.00"]}, "spin_on_all_atoms_by_element": {"HSE06": {"La": 0.01, "O": 0.12, "V": 1.86}, "DD-PBE0": {"La": 0.01, "O": 0.13, "V": 1.86}, "r²SCAN": {"La": 0.03, "O": 0.13, "V": 1.83}, "PBEsol": {"La": 0.07, "O": 0.17, "V": 1.76}}, "isotopes": {"⁵¹V": {"I": "7/2", "γ/2π_MHz/T": 11.213, "Q_barn": -0.052, "natural_abundance_percent": 99.75, "tests_on_radicals": {"with pure d spin": {"all_electron_a_in_HSE06_MHz": -278, "VASP's_error_percent": {"HSE06": 1, "PBEsol": 5}}}}, "¹³⁹La": {"I": "7/2", "γ/2π_MHz/T": 6.061, "Q_barn": 0.2, "natural_abundance_percent": 99.91, "tests_on_radicals": {"with pure d spin": "none", "with s-like spin": {"all_electron_a_in_HSE06_MHz": 2920, "VASP's_error_percent": {"HSE06": -8, "r²SCAN": -11, "PBEsol": -17}}, "VASP's_error_in_b_in_HSE06_percent": -2}}, "¹⁷O": {"I": "5/2", "γ/2π_MHz/T": -5.774, "Q_barn": -0.0256, "natural_abundance_percent": 0.038, "tests_on_radicals": {"with s-like spin": {"all_electron_a_in_HSE06_MHz": -275, "VASP's_error_percent": {"HSE06": 3, "r²SCAN": 15, "PBEsol": 6}}, "with pure p spin": {"all_electron_a_in_HSE06_MHz": -58.8, "VASP's_error_percent": {"HSE06": 5, "r²SCAN": 69, "PBEsol": 19}}, "VASP's_error_in_b_in_HSE06_percent": 2}}}, "about_the_shells": "No symmetry was imposed on the runs. The approximate point group has those of the crystal's operations that keep the nearby atoms within 0.07 Å (0.2 Å in a flexible network, if its bonds match), and the main spins and their couplings within 15%, in HSE06 or on a mesh if one was run. Spins and tensors are averaged over it, since the supercell and its k-point often have less symmetry than the defect. Where they split like nuclei by more than that, the group found is too low. A shell is the nuclei of one element that lie about as far from the defect's middle and whose principal values match within about 5% of the largest, by symmetry or by chance. Its values are their mean, and its place, neighbours and axis are those of one of them. Only the defect's own atoms, those with the most spin and the most strongly coupled are given, and none that lies nearly as close to the defect's image in the next cell. The values are for one frozen structure, whose spin can be gathered on fewer atoms than ESR finds. A real centre that hops or tunnels between like distortions shows their average, and one on another of the host's sites may differ.", "approximate_point_group": "C3v", "shells": [{"nucleus": "⁵¹V", "count": 1, "role": "the defect's own and the one with the most spin in HSE06", "place_Å": "0.00 0.00 0.00", "neighbours": "4 O at 1.91 to 1.97 Å", "spin_on_each_atom": {"HSE06": 1.863, "DD-PBE0": 1.857, "r²SCAN": 1.832, "PBEsol": 1.758}, "spin_in_its_sphere_in_HSE06": {"s": 0.012, "p": 0.009, "d": 1.812}, "isotropic_a_MHz": {"HSE06": -124, "DD-PBE0": -124, "PBEsol": -107}, "core's_part_of_a_in_HSE06_MHz": -232, "axial_b_MHz": {"HSE06": 50.0, "DD-PBE0": 49.7, "r²SCAN": 47.2, "PBEsol": 45.4}, "principal_values_in_HSE06_MHz": [-174, -174, -24.1], "axis_of_b_in_HSE06": "0.00 0.00 1.00", "quadrupole_coupling_eQVzz/h_MHz": {"HSE06": 1.76, "DD-PBE0": 1.65, "r²SCAN": 1.01, "PBEsol": 0.6}, "η_in_HSE06": 0.0}, {"nucleus": "¹³⁹La", "count": 3, "place_Å": "0.00 -2.29 -2.50", "from_the_nearest_atom_with_the_most_spin_Å": 3.39, "neighbours": "7 O at 2.34 to 2.73 Å", "spin_on_each_atom": {"HSE06": 0.002, "DD-PBE0": 0.002, "r²SCAN": 0.005, "PBEsol": 0.01}, "spin_in_its_sphere_in_HSE06": {"f": 0.001}, "isotropic_a_MHz": {"HSE06": 12.2, "DD-PBE0": 12.5, "r²SCAN": 12.3, "PBEsol": 16.2}, "axial_b_MHz": {"HSE06": 0.45, "DD-PBE0": 0.45, "r²SCAN": 0.36, "PBEsol": 0.43}, "principal_values_in_HSE06_MHz": [13.1, 12.1, 11.4]}, {"nucleus": "¹⁷O", "count": 3, "place_Å": "0.00 -1.91 0.04", "from_the_nearest_atom_with_the_most_spin_Å": 1.91, "neighbours": "1 V at 1.91 Å and 3 La at 2.51 to 2.57 Å", "spin_on_each_atom": {"HSE06": 0.019, "DD-PBE0": 0.02, "r²SCAN": 0.017, "PBEsol": 0.023}, "spin_in_its_sphere_in_HSE06": {"s": -0.001, "p": -0.004}, "isotropic_a_MHz": {"HSE06": 2.82, "DD-PBE0": 2.75, "r²SCAN": 1.3, "PBEsol": 3.23}, "core's_part_of_a_in_HSE06_MHz": -0.07, "axial_b_MHz": {"HSE06": -3.52, "DD-PBE0": -3.52, "r²SCAN": -3.52, "PBEsol": -3.28}, "principal_values_in_HSE06_MHz": [6.62, 6.06, -4.23], "axis_of_b_in_HSE06": "0.00 -0.05 1.00", "quadrupole_coupling_eQVzz/h_MHz": {"HSE06": 1.23, "DD-PBE0": 1.23, "r²SCAN": 1.25, "PBEsol": 1.13}, "η_in_HSE06": 0.73}, {"nucleus": "¹⁷O", "count": 1, "place_Å": "0.00 0.00 -1.97", "from_the_nearest_atom_with_the_most_spin_Å": 1.97, "neighbours": "1 V at 1.97 Å and 3 La at 2.36 Å", "spin_on_each_atom": {"HSE06": 0.05, "DD-PBE0": 0.052, "r²SCAN": 0.061, "PBEsol": 0.066}, "spin_in_its_sphere_in_HSE06": {"p": 0.026}, "isotropic_a_MHz": {"HSE06": 0.78, "DD-PBE0": 0.85, "r²SCAN": -2.5, "PBEsol": 1.89}, "core's_part_of_a_in_HSE06_MHz": 2.5, "axial_b_MHz": {"HSE06": 2.74, "DD-PBE0": 2.75, "r²SCAN": 2.37, "PBEsol": 3.35}, "principal_values_in_HSE06_MHz": [6.26, -1.96, -1.96], "axis_of_b_in_HSE06": "0.00 0.00 1.00", "quadrupole_coupling_eQVzz/h_MHz": {"HSE06": -2.42, "DD-PBE0": -2.45, "r²SCAN": -2.46, "PBEsol": -2.68}, "η_in_HSE06": 0.0}, {"nucleus": "¹³⁹La", "count": 6, "place_Å": "1.96 -3.34 0.70", "from_the_nearest_atom_with_the_most_spin_Å": 3.93, "neighbours": "7 O at 2.36 to 2.75 Å", "spin_on_each_atom": {"HSE06": 0.001, "DD-PBE0": 0.001, "r²SCAN": 0.003, "PBEsol": 0.005}, "spin_in_its_sphere_in_HSE06": {"d": 0.001}, "isotropic_a_MHz": {"HSE06": -1.76, "DD-PBE0": -1.81, "r²SCAN": -2.66, "PBEsol": -2.7}, "axial_b_MHz": {"HSE06": -0.21, "DD-PBE0": -0.22, "r²SCAN": -0.24, "PBEsol": -0.28}, "principal_values_in_HSE06_MHz": [-2.19, -1.66, -1.43], "axis_of_b_in_HSE06": "0.84 0.01 0.54"}, {"nucleus": "¹⁷O", "count": 3, "place_Å": "2.24 -1.29 2.29", "from_the_nearest_atom_with_the_most_spin_Å": 3.46, "neighbours": "5 La at 2.43 to 2.80 Å", "spin_on_each_atom": {"HSE06": 0.002, "DD-PBE0": 0.002, "r²SCAN": 0.003, "PBEsol": 0.003}, "spin_in_its_sphere_in_HSE06": {"p": 0.001}, "isotropic_a_MHz": {"HSE06": -0.48, "DD-PBE0": -0.5, "r²SCAN": -0.69, "PBEsol": -0.79}, "core's_part_of_a_in_HSE06_MHz": 0.04, "axial_b_MHz": {"HSE06": -0.32, "DD-PBE0": -0.32, "r²SCAN": -0.3, "PBEsol": -0.26}, "principal_values_in_HSE06_MHz": [-1.11, -0.18, -0.16], "axis_of_b_in_HSE06": "0.62 -0.36 0.70", "quadrupole_coupling_eQVzz/h_MHz": {"HSE06": 1.22, "DD-PBE0": 1.21, "r²SCAN": 1.05, "PBEsol": 1.07}, "η_in_HSE06": 0.11}], "agreement_between_methods": {"about": "Each is against HSE06. The overlap is 1 − Σ|s − s′|/Σ(|s| + |s′|) over all atoms, and is 1 where their spins are the same. The counts and the mean are over the shells above that have a principal value of 5 MHz or more in HSE06, and the mean is of the changes' sizes, in the principal value whose axis lies nearest to that of HSE06's largest. DD-PBE0 has nearly HSE06's share of exact exchange in this host, so their agreement is little test.", "DD-PBE0": {"overlap_of_the_atoms'_spins": 1.0, "shells_with_the_same_sign_of_a": "4 of 4", "same_strongest_shell": true, "mean_change_in_the_largest_principal_value_percent": 1}, "r²SCAN": {"overlap_of_the_atoms'_spins": 0.98, "shells_with_the_same_sign_of_a": "3 of 4", "same_strongest_shell": true, "mean_change_in_the_largest_principal_value_percent": 27}, "PBEsol": {"overlap_of_the_atoms'_spins": 0.95, "shells_with_the_same_sign_of_a": "4 of 4", "same_strongest_shell": true, "mean_change_in_the_largest_principal_value_percent": 21}}, "host_crystal": {"space_group": "P-3m1", "primitive_cell_Å": ["3.9352 0.0000 0.0000", "-1.9676 3.4080 0.0000", "0.0000 0.0000 6.1270"], "supercell_matrix": [[2, 4, 0], [2, -2, 0], [-1, -2, -2]], "nearest_image_Å": 13.6}, "run_times": ["a rough start in PBEsol or PBEsol+U, an HSE06 relaxation, and the couplings in HSE06 and then in the three other methods, in VASP (120 atoms): 6,808 s on 16 vCPUs (Intel Xeon)."]}